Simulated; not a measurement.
{"material": "amorphous SiO₂/largely crystalline HfO₂ with an oxide layer of 50% Al and 50% Ho, at 10.9×10¹⁴ cations/cm²", "family": "thinner and thicker dipole layers between amorphous silica and largely crystalline hafnia", "design": {"dopant": "Al", "codopant": "Ho", "share": 50, "cations": 12}, "added_cations_1e14_per_cm2": {"Al": 5.44, "Ho": 5.44}, "method": "Learned potentials made this structure. NEP89 quenched the two films, and PET-MAD relaxed them, and then, with every mass set to 25 u, melted the middle of the stack at 5000 K, held it at 3200 K for 4.5 ps, cooled it to 1400 K in 9 ps and then to 100 K, and relaxed it. r²SCAN in our DFT code at 500 eV (PAW, Γ point, dipole correction) then relaxed it for up to 12 steps, towards 0.12 eV/Å. Atoms tagged 0 stayed where the potentials put them, and those tagged 2 moved as one body. The undoped stacks' and crystalline oxides' values were calculated beforehand in our DFT code, with the same PAW files. A threshold shift is the vacuum step of a blank, which is the same stack with a layer of HfO₂, less this stack's. The learned potential is poor for open 4f shells, so it melted Y in place of Ho, and only the DFT relaxation tells the two apart. There Ho is trivalent, with its 4f electrons held in the core, so their levels are left out of the gap. The blank's layer has as many cations as this one. What HSE06 adds to the blank is taken from a blank with eight. No cell was tested for whether bonds still join the silica to the hafnia.", "check_against_measurements": "At this dose the method failed its check. With La, Al and Y, mean shifts from the blank were 0.37 V off, where predicting no shift gives 0.29, though the three came out in the measured order. From the stack with no layer, which wasn't the check's zero, they were 0.20 V off. The measured values were interpolated or scaled from other doses, and the other elements and quantities are unchecked at this one. Measured with Al alone, in other stacks: +40 mV for each 10¹⁴/cm² (Suarez-Segovia et al., IEEE Electron Device Letters), and +0.12 V for 0.56 nm of its oxide (Zheng et al., IEEE Transactions on Electron Devices, 2022). No measured shift was compared for Ho.", "limits": "There is no silicon channel, gate metal or fixed charge, and the layer was put at the interface by hand. The potentials have no explicit long-range electrostatics. PET-MAD's energies favour large dipoles more than r²SCAN's do, so it probably exaggerates differences between layers. The slab's free faces can set its gap. The melt's height is fixed by an assumed volume for each oxide, which the added thickness mostly repeats.", "note": "This is one small glass. Its step scatters from glass to glass by 0.6 to 1.2 V, depending on the layer, so only the mean of many is a prediction. A state's shares are as our DFT code divides it among the atoms, and another division would give other shares.", "caution": "Some of these results are doubtful; see the notes after them.", "zero_of_the_shifts": "The blank only adds HfO₂ to HfO₂, which should shift nothing, yet its vacuum step lies 0.41 ± 0.05 V from that of the stack with no layer, for an unknown cause. So the zero of these shifts is unsure by about that much, and those from the blank were mostly more negative than the measured ones. This layer's mean shift is negative from the blank and positive from the stack with no layer, so the calculation doesn't show which way it moves a threshold.", "threshold_shift_of_all_cells_V": {"mean": -0.282, "standard_error": 0.087, "cells": 128, "mean_from_the_stack_with_no_layer": 0.128}, "r2SCAN": {"vacuum_step_hafnia_less_silica_eV": -2.784, "slab_gap_eV": 3.465, "highest_filled_state_shares": {"Si": 0.03, "O": 0.95, "Hf": 0.0, "Al": 0.0, "Ho": 0.01}, "lowest_empty_state_shares": {"Si": 0.0, "O": 0.39, "Hf": 0.61, "Al": 0.0, "Ho": 0.0}, "threshold_shift_V": 0.67, "largest_force_left_eV_per_angstrom": 0.112, "dopants": {"Al": {"effective_coordination_number": 4.18, "oxygen_bond_angstrom": 1.799, "share_of_its_oxygens_on_Si": 0.32, "share_of_its_oxygens_on_Hf": 0.73}, "Ho": {"effective_coordination_number": 4.98, "oxygen_bond_angstrom": 2.234, "share_of_its_oxygens_on_Si": 0.39, "share_of_its_oxygens_on_Hf": 0.57}}, "Si_O_Si_bridges": 40, "oxygens_on_one_Si": 16, "O_O_bonds": 0}, "structure_from_the_learned_potentials": {"cell_angstrom": [10.5, 10.5, 30.0], "elements": "Si O Si O Si O Si Si O O O Si O Si O O O Si O O O O Si O Si O O O O Si O O O O O O Si Si Si Si Si O O O O O Si O O O O O O O O O Si O O O Si Si O O O Si O Si O O Si Si O O Hf Hf O O Hf O Hf O O O O Hf Hf O Hf O Hf O O Hf O O O O O Hf O Hf O O O O Hf O O O O Hf O O Hf O O Hf Hf O O Hf O Hf Hf O Hf O O O Hf O O O Hf O O O O O O Hf Hf O O O O O O Al O O Ho O Ho Ho O O O O Ho Al Al O O O Al Ho Al O Al Ho O O", "tags": "010100001111110111111101100110010010111010000111100000100001010011010010121221122121122112221112211121211111221211112211122212121221221222121222111111111111111111111111111111", "positions_angstrom": [[3.743, 9.258, 7.291], [5.652, 5.788, 12.779], [0.996, 9.025, 6.449], [3.744, 1.249, 10.605], [5.669, 6.847, 7.457], [3.729, 0.395, 7.504], [1.188, 6.043, 6.13], [9.689, 3.949, 5.899], [10.199, 6.846, 14.832], [2.154, 0.957, 12.617], [7.095, 4.972, 10.109], [8.709, 1.336, 9.401], [1.157, 7.55, 10.31], [1.497, 3.59, 10.665], [6.398, 7.084, 8.882], [7.97, 6.047, 13.783], [2.533, 6.244, 12.15], [6.814, 4.882, 13.431], [0.44, 4.523, 9.857], [8.995, 0.294, 10.633], [4.242, 9.166, 13.168], [1.309, 3.64, 12.257], [3.985, 4.706, 6.251], [7.004, 10.438, 12.383], [9.677, 2.483, 14.261], [5.349, 4.508, 5.326], [6.988, 3.467, 7.159], [8.432, 2.744, 10.201], [1.236, 2.008, 10.285], [10.188, 5.199, 8.564], [9.614, 4.097, 7.526], [9.122, 9.266, 12.981], [8.946, 6.193, 8.849], [3.477, 3.138, 6.49], [10.341, 6.318, 12.38], [4.702, 2.614, 8.571], [3.88, 7.536, 16.154], [9.589, 5.74, 13.721], [4.312, 2.695, 10.12], [4.295, 1.884, 7.187], [7.195, 3.575, 10.854], [2.595, 9.152, 6.142], [4.532, 5.652, 7.502], [8.241, 4.316, 5.193], [0.747, 9.041, 8.06], [3.112, 3.796, 10.326], [1.24, 7.105, 11.885], [7.596, 7.438, 11.064], [1.329, 8.404, 12.945], [8.18, 1.117, 6.155], [0.695, 7.567, 5.783], [9.844, 1.242, 8.164], [0.072, 10.287, 5.961], [0.232, 5.026, 5.312], [1.761, 9.972, 10.401], [2.716, 5.594, 5.726], [6.854, 4.629, 6.008], [5.634, 1.477, 6.375], [7.288, 1.22, 8.566], [5.699, 2.943, 10.89], [9.772, 1.103, 6.513], [8.59, 0.158, 12.256], [5.046, 8.304, 6.954], [3.22, 8.6, 8.684], [0.447, 9.718, 15.088], [7.593, 6.475, 9.792], [6.85, 6.189, 6.518], [1.714, 8.749, 9.349], [0.929, 5.877, 7.741], [10.278, 2.436, 5.715], [2.206, 0.89, 10.952], [7.044, 1.832, 7.07], [3.864, 8.232, 20.795], [3.037, 3.082, 22.794], [5.696, 1.337, 18.98], [1.788, 6.573, 24.38], [5.891, 4.828, 24.804], [0.765, 5.34, 17.893], [2.936, 10.274, 20.654], [0.641, 4.824, 24.807], [1.788, 3.076, 24.38], [7.02, 3.166, 18.914], [8.286, 3.075, 22.795], [4.216, 1.327, 21.231], [0.121, 8.344, 17.892], [9.7, 8.324, 23.276], [7.038, 3.076, 24.381], [4.269, 4.834, 21.146], [5.521, 4.707, 19.217], [0.644, 8.324, 24.801], [4.45, 8.328, 23.276], [5.565, 10.077, 22.991], [6.971, 1.381, 20.654], [9.812, 6.671, 17.046], [6.342, 4.076, 14.781], [0.643, 1.326, 24.803], [8.285, 6.579, 22.794], [9.22, 6.333, 19.097], [2.562, 3.366, 16.86], [5.404, 8.518, 19.322], [3.084, 4.829, 24.753], [7.95, 6.596, 20.64], [0.314, 6.572, 22.991], [4.194, 10.289, 19.108], [5.599, 4.642, 17.21], [3.524, 5.648, 18.822], [8.024, 10.114, 20.607], [6.812, 8.372, 20.878], [0.316, 3.076, 22.99], [3.034, 10.075, 22.793], [9.474, 1.318, 21.156], [9.701, 4.824, 23.277], [4.374, 2.951, 19.181], [6.693, 9.98, 18.926], [2.702, 9.838, 14.076], [1.877, 1.591, 20.311], [8.335, 1.329, 24.752], [1.787, 10.074, 24.378], [2.817, 6.3, 20.625], [1.05, 6.908, 20.151], [8.387, 5.315, 16.691], [9.701, 1.326, 23.277], [5.892, 1.326, 24.806], [7.036, 6.577, 24.379], [8.22, 3.142, 20.636], [3.085, 8.326, 24.751], [3.108, 3.085, 20.735], [3.085, 1.328, 24.746], [9.272, 1.493, 13.028], [8.332, 4.827, 24.749], [4.45, 4.827, 23.277], [9.483, 4.905, 21.166], [8.336, 8.327, 24.753], [8.285, 10.078, 22.795], [0.142, 1.315, 19.38], [5.564, 3.076, 22.992], [3.035, 6.576, 22.794], [5.893, 8.329, 24.803], [2.957, 8.734, 15.699], [0.312, 10.075, 22.991], [9.213, 10.449, 18.97], [4.453, 1.326, 23.275], [7.039, 10.076, 24.382], [5.564, 6.578, 22.989], [8.88, 2.014, 15.589], [1.67, 4.49, 20.456], [9.822, 3.211, 19.292], [3.442, 3.549, 13.997], [4.742, 7.865, 17.498], [1.678, 1.915, 16.216], [9.391, 8.388, 20.976], [9.666, 4.146, 14.062], [7.556, 3.332, 16.718], [1.146, 9.774, 19.996], [6.364, 8.407, 12.547], [3.748, 5.686, 13.721], [2.995, 1.126, 15.285], [0.795, 2.333, 14.673], [2.983, 6.134, 16.134], [6.397, 6.645, 19.047], [9.614, 9.983, 16.76], [10.374, 8.554, 13.951], [2.086, 2.6, 13.418], [6.949, 4.814, 20.786], [0.659, 1.162, 17.418], [8.339, 8.073, 16.584], [2.449, 5.06, 17.454], [6.634, 6.631, 16.61], [0.088, 5.077, 19.655], [5.914, 1.691, 17.026], [0.16, 8.347, 19.664], [4.505, 2.895, 15.81], [7.526, 3.836, 12.422], [5.068, 7.127, 15.089]]}, "structure_after_r2SCAN": {"cell_angstrom": [10.5, 10.5, 30.0], "elements": "Si O Si O Si O Si Si O O O Si O Si O O O Si O O O O Si O Si O O O O Si O O O O O O Si Si Si Si Si O O O O O Si O O O O O O O O O Si O O O Si Si O O O Si O Si O O Si Si O O Hf Hf O O Hf O Hf O O O O Hf Hf O Hf O Hf O O Hf O O O O O Hf O Hf O O O O Hf O O O O Hf O O Hf O O Hf Hf O O Hf O Hf Hf O Hf O O O Hf O O O Hf O O O O O O Hf Hf O O O O O O Al O O Ho O Ho Ho O O O O Ho Al Al O O O Al Ho Al O Al Ho O O", "tags": "010100001111110111111101100110010010111010000111100000100001010011010010121221122121122112221112211121211111221211112211122212121221221222121222111111111111111111111111111111", "positions_angstrom": [[3.743, 9.258, 7.291], [5.845, 5.712, 12.628], [0.996, 9.025, 6.449], [3.834, 1.202, 10.543], [5.669, 6.847, 7.457], [3.729, 0.395, 7.504], [1.188, 6.043, 6.13], [9.689, 3.949, 5.899], [10.5, 6.809, 14.647], [2.258, 0.981, 12.51], [7.046, 4.957, 9.984], [8.72, 1.328, 9.364], [1.192, 7.508, 10.225], [1.567, 3.586, 10.6], [6.398, 7.084, 8.882], [8.162, 6.029, 13.764], [2.66, 6.101, 11.924], [7.045, 4.871, 13.262], [0.498, 4.522, 9.825], [8.984, 0.299, 10.6], [4.314, 9.156, 12.881], [1.338, 3.608, 12.188], [3.985, 4.706, 6.251], [7.204, 10.375, 12.574], [9.968, 2.437, 14.164], [5.349, 4.508, 5.326], [6.988, 3.467, 7.159], [8.524, 2.778, 10.079], [1.336, 2.011, 10.175], [10.188, 5.199, 8.564], [9.614, 4.097, 7.526], [9.445, 9.267, 12.831], [8.946, 6.193, 8.849], [3.477, 3.138, 6.49], [10.478, 6.216, 12.245], [4.702, 2.614, 8.571], [4.382, 7.696, 15.802], [9.782, 5.69, 13.622], [4.405, 2.668, 10.126], [4.295, 1.884, 7.187], [7.283, 3.582, 10.727], [2.595, 9.152, 6.142], [4.532, 5.652, 7.502], [8.241, 4.316, 5.193], [0.747, 9.041, 8.06], [3.209, 3.763, 10.372], [1.378, 7.002, 11.754], [7.62, 7.392, 11.077], [1.572, 8.272, 12.815], [8.18, 1.117, 6.155], [0.695, 7.567, 5.783], [9.844, 1.242, 8.164], [0.072, 10.287, 5.961], [0.232, 5.026, 5.312], [1.768, 9.96, 10.379], [2.716, 5.594, 5.726], [6.854, 4.629, 6.008], [5.634, 1.477, 6.375], [7.288, 1.22, 8.566], [5.815, 2.885, 10.887], [9.772, 1.103, 6.513], [8.759, 0.122, 12.237], [5.046, 8.304, 6.954], [3.22, 8.6, 8.684], [0.806, 9.716, 14.861], [7.589, 6.469, 9.775], [6.85, 6.189, 6.518], [1.722, 8.742, 9.321], [0.929, 5.877, 7.741], [10.278, 2.436, 5.715], [2.28, 0.88, 10.85], [7.044, 1.832, 7.07], [4.374, 8.378, 20.439], [3.534, 3.235, 22.442], [6.156, 1.491, 18.69], [2.285, 6.726, 24.029], [6.388, 4.981, 24.453], [1.271, 5.495, 17.558], [3.442, 10.422, 20.297], [1.138, 4.977, 24.455], [2.286, 3.229, 24.029], [7.506, 3.305, 18.574], [8.783, 3.228, 22.443], [4.732, 1.474, 20.867], [0.532, 8.49, 17.601], [10.197, 8.477, 22.925], [7.535, 3.229, 24.029], [4.762, 4.998, 20.8], [6.022, 4.875, 18.859], [1.141, 8.477, 24.449], [4.948, 8.481, 22.924], [6.062, 10.23, 22.639], [7.469, 1.538, 20.335], [10.242, 6.791, 16.81], [6.638, 3.948, 14.542], [1.14, 1.479, 24.452], [8.782, 6.732, 22.442], [9.712, 6.426, 18.805], [3.019, 3.485, 16.584], [5.912, 8.662, 18.952], [3.581, 4.982, 24.401], [8.431, 6.741, 20.304], [0.811, 6.725, 22.639], [4.677, 10.421, 18.75], [6.071, 4.823, 16.879], [4.016, 5.825, 18.476], [8.493, 10.262, 20.277], [7.29, 8.526, 20.538], [0.813, 3.229, 22.639], [3.532, 10.228, 22.441], [9.966, 1.472, 20.83], [10.198, 4.977, 22.926], [4.862, 3.129, 18.845], [7.178, 10.143, 18.589], [2.863, 9.88, 13.897], [2.41, 1.738, 19.928], [8.832, 1.482, 24.4], [2.284, 10.227, 24.026], [3.316, 6.472, 20.273], [1.549, 7.072, 19.819], [8.801, 5.428, 16.482], [10.198, 1.48, 22.925], [6.39, 1.479, 24.454], [7.534, 6.73, 24.028], [8.721, 3.298, 20.281], [3.582, 8.479, 24.399], [3.604, 3.247, 20.386], [3.582, 1.481, 24.394], [9.502, 1.473, 12.947], [8.829, 4.98, 24.397], [4.948, 4.98, 22.926], [9.99, 5.042, 20.839], [8.833, 8.48, 24.401], [8.782, 10.231, 22.444], [0.636, 1.435, 19.086], [6.062, 3.23, 22.64], [3.533, 6.73, 22.442], [6.391, 8.482, 24.452], [3.345, 8.849, 15.525], [0.809, 10.228, 22.639], [9.687, 10.579, 18.675], [4.95, 1.479, 22.923], [7.536, 10.23, 24.03], [6.061, 6.731, 22.638], [9.244, 1.906, 15.521], [2.174, 4.647, 20.114], [10.35, 3.357, 18.978], [3.688, 3.613, 13.733], [5.296, 7.984, 17.12], [2.092, 2.039, 16.007], [9.881, 8.532, 20.643], [9.805, 4.103, 14.05], [7.93, 3.46, 16.391], [1.626, 9.934, 19.705], [6.364, 8.406, 12.541], [3.942, 5.722, 13.475], [3.335, 1.205, 15.028], [1.09, 2.398, 14.553], [3.539, 6.243, 15.779], [6.916, 6.801, 18.706], [9.955, 10.136, 16.494], [10.638, 8.521, 13.798], [2.312, 2.644, 13.244], [7.449, 4.96, 20.452], [1.111, 1.219, 17.157], [8.769, 8.207, 16.286], [2.957, 5.203, 17.125], [7.115, 6.77, 16.217], [0.593, 5.197, 19.324], [6.313, 1.833, 16.746], [0.656, 8.511, 19.35], [4.879, 2.869, 15.463], [7.805, 3.907, 12.229], [5.545, 7.396, 14.672]]}, "notes_on_the_results": {"known_limit": "Where our DFT code holds a lanthanide's 4f shell in the core, it uses pslibrary's PAW files with an added f projector. That projector was set by agreement with VASP, so a repeat in VASP isn't wholly independent. "}, "run_times": ["melt and quench of 2 cells with the learned potential PET-MAD, 64 runs (174 atoms): 2,247 to 5,195 s each on 4 vCPUs (AMD EPYC, Intel Xeon).", "r²SCAN relaxation in our DFT code, 128 runs (174 atoms): 154 to 872 s each on 16 vCPUs (AMD EPYC, Intel Xeon).", "HSE06 single point in our DFT code, 4 runs (174 atoms): 819 to 1,365 s each on 16 vCPUs (AMD EPYC, Intel Xeon)."]}